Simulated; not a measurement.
{"title": "HF breaking the Hf–O back bond of (*O)₂HfF₂, with H₂O as the proton's relay, on α-cristobalite SiO₂(101) with 4.9 single silanols per nm² (after 1 HF)", "sort": "cleavage of a back bond", "process": "chemical etching, by neutral molecules or atoms in a vacuum, with no ions, light or solvent", "equation": "(*O)₂HfF₂ + HF(g) + H₂O(g) → (*O)HfF₃ + *OH + H₂O(g)", "notation": "A star marks an atom that is bound to the rest of the solid, a dot a dangling bond, and (g) one molecule or atom in the gas.", "surface": "α-cristobalite SiO₂(101) with 4.9 single silanols per nm². Hf took the place of the reacting Si atom. On the reacting Hf atom, F took the place of OH. The surface had already been through (*O)₃HfF + HF(g) → (*O)₂HfF₂···*OH. Each earlier step gave the lowest such product that a search found, whatever its barrier. The reacting atom also has a dative bond to *OH, which the step's equation leaves out.", "molecules": ["HF, hydrogen fluoride", "H₂O, water"], "series": [{"series": "A molecule breaks one of a surface atom's bonds (the etchant: HF; the surface: α-cristobalite SiO₂(101) with 4.9 single silanols per nm²; the site: 1; the bond: to *O (a back bond); the atom's end groups: F₂; the atom's bonds to the solid: 2; the earlier steps: 1 × HF; the reacting element: Hf)", "what_changes": "the proton's relay", "here": "H₂O"}, {"series": "A molecule breaks one of a surface atom's bonds (the etchant: HF; the proton's relay: H₂O; the surface: α-cristobalite SiO₂(101) with 4.9 single silanols per nm²; the site: 1; the bond: to *O (a back bond); the atom's end groups: F₂; the atom's bonds to the solid: 2; the earlier steps: 1 × HF)", "what_changes": "the reacting element", "here": "Hf"}, {"series": "A molecule breaks one of a surface atom's bonds (the etchant: HF; the proton's relay: H₂O; the surface: α-cristobalite SiO₂(101) with 4.9 single silanols per nm²; the site: 1; the atom's end groups at first: F; the reacting element: Hf; the kind of bond: one to the solid; the earlier steps' gas: HF)", "what_changes": "the number of earlier steps on that atom", "here": "1, (*O)₂HfF₂, bond to *O (a back bond)"}], "method": {"slab": "The slab was cut from the bulk crystal, with two sheets of tetrahedra. Its lowest layers are held at the bulk's places, and their cut bonds are capped with H. Its top was annealed with the learned potential PET-MAD-S 1.6, and r²SCAN+rVV10 then chose among several forms. For this record DFT relaxed all but the 40 held atoms of the slab's 113 (HfSi₃₁H₁₆O₆₃F₂), in a periodic cell of 12.86 by 12.86 Å at 99° (1.63 nm²) that is 25 Å high. The cell's sides and the held atoms' places were set beforehand, with our DFT code, another plane-wave PAW code.", "dft": "Plane-wave PAW DFT in VASP 6.6.1, with a cutoff of 500 eV, the Γ point alone, Gaussian smearing of 0.01 eV and a dipole correction. Each gas is one molecule in a box, at the same cutoff. The PAW datasets are VASP's F_GW_new, H_GW, Hf_sv_GW, O_GW_new and Si, whose projectors are applied in real space on slabs. Structures were converged on r²SCAN+rVV10's own forces, to 0.03 eV/Å unless a doubt says otherwise, by our optimiser, in which a learned potential only chooses the next point. Each energy is then a single point from a fresh start, with its total moment held at a whole number. Where a closed shell on a slab had orbitals that polarise easily, or a narrow gap, a start with opposed moments was tried too, and a triplet if that won, if the gap was narrow or, in r²SCAN+rVV10, if one atom had filled and empty levels close together. A molecule with a small gap was tried at other total moments. Other methods began from r²SCAN+rVV10's moments, and on a slab kept an open shell's total. The lowest state is given, and that search can miss a lower one. The values in HSE06-D3(BJ), rev-vdW-DF2 and RPBE are such single points on r²SCAN+rVV10's structures, and not those methods' own minima or saddles. RPBE has no dispersion term, so can put a state that dispersion binds, as it does a large adsorbed molecule, far too high. Short launches in RPBE start each run, seed its spins, and print the charges of r²SCAN+rVV10's orbitals, which they then hold still. Their energies and forces, of which VASP can warn, aren't used. HSE06's exact exchange is on VASP's coarser grid (PRECFOCK = Fast), which by an estimate puts about 1% of such cases off by 0.02 to 0.05 eV, or over 10% of a small value.", "search": "Paths were searched with the potential PET-MAD (PET-MAD-S 1.6, learned from r²SCAN without spin), with D3(BJ) added. From 2 choices of reacting atoms it relaxed 179 poses with the bonds half made, tried to climb from 27 of them to saddles, and drove the bonds from 16 other starts, and found 5 paths, repeats included. 5 of the lowest paths were then tried in DFT. The record gives one that runs downhill from the gas if there is one, and otherwise the lowest, preferring those without side reactions. Each saddle has a negative curvature in DFT, and was followed down on both sides. A lower path, or another reaction altogether, may exist. Any barrier between the gas and the path's start wasn't searched for in DFT. Beside those counts, a second search from 36 new starts, with another learned potential, offered DFT two further paths. The lowest product was also sought by a second search, from new starts. Adsorbed forms were then sought again, by 236 relaxations on PET-MAD, this time also keeping those in which a proton passes to a base. DFT relaxed none of the new forms.", "zero_point_terms": "They are harmonic, from the vibrations of 13 atoms at and around the reacting bonds, with all the others held. DFT's are from central differences of 0.03 Å, which soften the turning of an X–H, so that a free H₂'s or HF's reads up to about 200i cm⁻¹. "}, "known_errors": ["Where 17 saddles from the same search were set against experiments, mostly for small molecules on silicon and metals, r²SCAN+rVV10's energy from the gas was off by 0.38 eV on average (70% of their mean size), and too low in 16. Against seven measured activation energies of eliminations from silanes, halodisilanes and germanes in the gas, r²SCAN+rVV10 with zero-point terms was off by 0.18 eV on average (8%), and missed our mark on the changes between like reactions (0.28 eV off, or about 100% of their mean size). On those molecules ωB97M-V (7%) and CCSD(T) (5%) met our marks. The highest step of one atom's removal didn't predict the measured activation energies of eight whole etches of Si and SiO₂, and missed our mark. Three of those, all by halogens or their atoms, had a stage for which no path to a stable product was found, and the other five were off by 0.8 eV on average (about 80%). These checks, and any counts of repeated searches, are from calculations in our DFT code, another code. The quickest 26 of 28 steps that were searched afresh in both codes had the same sort of outcome, though in one a search found only a part of the path. Their r²SCAN+rVV10 barriers and other energies differed by a mean 0.018 eV (under 2%), and by at most 0.05 eV but for two reaction energies (0.13 and 0.28 eV), whose searches probably found different products. The other 2 weren't compared.", "In a random 44 steps with a whole barrier, a harder search from another seed moved that by a mean 0.04 eV (3%), and lowered no highest saddle by over 0.05 eV, but in two it found only a barrier 0.3 or 0.5 eV (5 or 48%) higher. Of eight with a partial or stray path, it lowered one by 1.05 eV (75% of those barriers' mean). Of 11 with no barrier, it gave a saddle in one. ", "Energies are electronic ones, extrapolated to no smearing, with no zero-point, thermal or entropy terms and no spin–orbit coupling. They hold for this slab and coverage, and the slab's size wasn't varied for this case.", "A lower adsorbed form may still lie nearby. ", "A surface that earlier steps prepared may not be in its lowest form. "], "doubts": ["Some of these results are doubtful; see the notes after them."], "reacting_bonds": {"mechanism_searched": "The reacting Hf atom gains F, and the O atom from which it parts gains H. The proton goes by way of H₂O, which takes it and gives up one of its own.", "site_and_mechanism": "by a relay", "bonds_to_form": ["Hf81–F114", "O116–H115", "O85–H117"], "bonds_to_break": ["F114–H115", "O116–H117", "Hf81–O85"]}, "outcome": "Two saddles were found on the path. The step's largest rise is from intermediate 2 to the products apart. Its path passes a lower adduct in which the bond stays as a dative one (intermediate 2, 0.49 eV below the product in r²SCAN+rVV10 with the relay still bound, and perhaps far less without it), and like steps that are written as additions stop at that adduct.", "values": [{"quantity": "barrier", "definition": "The energy of saddle 2 less that of intermediate 2. It's the path's largest rise from a minimum to a later saddle.", "eV": {"r²SCAN+rVV10": 0.56, "HSE06-D3(BJ)": 0.58, "rev-vdW-DF2": 0.56, "RPBE": 0.5}, "agreement": "The slab's 3 methods with dispersion span 0.02 eV, or 4% of r²SCAN+rVV10's value.", "zero_point_term_to_add_eV": {"r²SCAN+rVV10": 0.01}}, {"quantity": "saddle's energy from the gas", "definition": "The energy of saddle 2 less that of the reactants apart. It's negative where the saddle lies below the gas's level.", "eV": {"r²SCAN+rVV10": -1.19, "HSE06-D3(BJ)": -0.94, "rev-vdW-DF2": -0.97, "RPBE": -0.34}, "agreement": "The slab's 3 methods with dispersion agree on the sign, and span 0.25 eV, or 21% of r²SCAN+rVV10's value. RPBE, without dispersion, has the same sign as r²SCAN+rVV10.", "zero_point_term_to_add_eV": {"r²SCAN+rVV10": 0.19}}, {"quantity": "reverse barrier", "definition": "The energy of saddle 1 less that of intermediate 2. It's the largest such rise on the way back from the path's end.", "eV": {"r²SCAN+rVV10": 0.21, "HSE06-D3(BJ)": 0.24, "rev-vdW-DF2": 0.21, "RPBE": 0.32}, "agreement": "The slab's 3 methods with dispersion span 0.03 eV, or 14% of r²SCAN+rVV10's value.", "zero_point_term_to_add_eV": {"r²SCAN+rVV10": -0.03}}, {"quantity": "largest rise", "definition": "Each method's own largest rise from one state to a later one, between the reactants and the products, among the states that it calculated. In r²SCAN+rVV10 it's from intermediate 2 to the products apart.", "eV": {"r²SCAN+rVV10": 1.1, "HSE06-D3(BJ)": 1.07, "rev-vdW-DF2": 1.04, "RPBE": 0.7}, "agreement": "The slab's 3 methods with dispersion span 0.06 eV, or 5% of r²SCAN+rVV10's value.", "zero_point_term_to_add_eV": {"r²SCAN+rVV10": -0.08}}, {"quantity": "adsorption energy", "definition": "The energy of the path's start less that of the reactants apart. It's negative where the gas binds, before it reacts. Only places near the reacting sites were searched.", "eV": {"r²SCAN+rVV10": -1.71, "HSE06-D3(BJ)": -1.43, "rev-vdW-DF2": -1.48, "RPBE": -0.67}, "agreement": "The slab's 3 methods with dispersion agree on the sign, and span 0.28 eV, or 16% of r²SCAN+rVV10's value. RPBE, without dispersion, has the same sign as r²SCAN+rVV10.", "zero_point_term_to_add_eV": {"r²SCAN+rVV10": 0.16}}, {"quantity": "reaction energy", "definition": "The energy of the products apart less that of the reactants apart. It's negative where the step releases energy. The surface after was relaxed from this path's end, and may not be in its lowest form.", "eV": {"r²SCAN+rVV10": -0.65, "HSE06-D3(BJ)": -0.45, "rev-vdW-DF2": -0.49, "RPBE": -0.14}, "agreement": "The slab's 3 methods with dispersion agree on the sign, and span 0.20 eV, or 31% of r²SCAN+rVV10's value. RPBE, without dispersion, has the same sign as r²SCAN+rVV10.", "zero_point_term_to_add_eV": {"r²SCAN+rVV10": 0.11}}, {"quantity": "reaction energy to the lowest product found", "definition": "The same equation's energy, to the lowest product of a separate search over sites and conformers, which a learned potential proposed and DFT relaxed. No path to that product was calculated. This case's series take this value. Its route or site: by a relay. In it Hf81 is bonded to F112, F114, F111, O78, O98 and O105; O85 is bonded to H117 and Si61; F114 is bonded to Hf81; H117 is bonded to O85. The lowest product also has Hf81–O98 and Hf81–O105 formed, and O57–Hf81 parted, which its energy includes.", "eV": {"r²SCAN+rVV10": -0.71, "HSE06-D3(BJ)": -0.54, "rev-vdW-DF2": -0.61, "RPBE": -0.47}, "agreement": "The slab's 3 methods with dispersion agree on the sign, and span 0.17 eV, or 24% of r²SCAN+rVV10's value. RPBE, without dispersion, has the same sign as r²SCAN+rVV10."}, {"quantity": "reaction energy before anything leaves", "definition": "The energy of the path's end less that of the reactants apart.", "eV": {"r²SCAN+rVV10": -1.2, "HSE06-D3(BJ)": -0.96, "rev-vdW-DF2": -0.98, "RPBE": -0.36}, "agreement": "The slab's 3 methods with dispersion agree on the sign, and span 0.24 eV, or 20% of r²SCAN+rVV10's value. RPBE, without dispersion, has the same sign as r²SCAN+rVV10.", "zero_point_term_to_add_eV": {"r²SCAN+rVV10": 0.2}}, {"quantity": "desorption energy of what leaves", "definition": "The energy of the products apart less that of the path's end. It includes the surface's relaxation afterwards, and no barrier to it was searched for.", "eV": {"r²SCAN+rVV10": 0.55, "HSE06-D3(BJ)": 0.51, "rev-vdW-DF2": 0.49, "RPBE": 0.22}, "agreement": "The slab's 3 methods with dispersion agree on the sign, and span 0.06 eV, or 11% of r²SCAN+rVV10's value. RPBE, without dispersion, has the same sign as r²SCAN+rVV10.", "zero_point_term_to_add_eV": {"r²SCAN+rVV10": -0.09}}], "rate_constants": {"about": "log₁₀ of rates in s⁻¹ over one saddle at one site, by harmonic transition-state theory. Each takes its method's energies, and r²SCAN+rVV10's quantum vibrations of the atoms that the zero-point terms cover, with those under 50 cm⁻¹ raised to that. The spread is that of the methods with dispersion. It isn't the whole error, since tunnelling, other paths, anharmonic motion and the other atoms' entropy are left out. None is given where a barrier is too low for the theory, or from a molecule that the method binds by under 3kT. They haven't been checked against measurements, and aren't rates of growth or etching.", "tables": [{"of": "From intermediate 2 over saddle 2. The products lie above this saddle, so the whole step can be far slower.", "rates": [{"celsius": 25, "log10_per_second": {"r²SCAN+rVV10": 3.3, "HSE06-D3(BJ)": 2.9, "rev-vdW-DF2": 3.3, "RPBE": 4.3}, "spread_in_decades": 0.4}, {"celsius": 250, "log10_per_second": {"r²SCAN+rVV10": 7.6, "HSE06-D3(BJ)": 7.4, "rev-vdW-DF2": 7.7, "RPBE": 8.2}, "spread_in_decades": 0.3}, {"celsius": 600, "log10_per_second": {"r²SCAN+rVV10": 10.0, "HSE06-D3(BJ)": 9.8, "rev-vdW-DF2": 10.0, "RPBE": 10.3}, "spread_in_decades": 0.2}]}, {"of": "Backwards from intermediate 2 over saddle 1. The molecule can desorb instead, so this doesn't rank gases by how readily they react.", "rates": [{"celsius": 25, "log10_per_second": {"r²SCAN+rVV10": 9.3, "HSE06-D3(BJ)": 8.8, "rev-vdW-DF2": 9.3, "RPBE": 7.4}, "spread_in_decades": 0.5}, {"celsius": 250, "log10_per_second": {"r²SCAN+rVV10": 10.7, "HSE06-D3(BJ)": 10.4, "rev-vdW-DF2": 10.6, "RPBE": 9.6}, "spread_in_decades": 0.3}, {"celsius": 600, "log10_per_second": {"r²SCAN+rVV10": 11.4, "HSE06-D3(BJ)": 11.2, "rev-vdW-DF2": 11.4, "RPBE": 10.7}, "spread_in_decades": 0.2}]}]}, "notes": ["Where two minima follow each other on the path, the saddle between them wasn't located. They can differ in conformation or in bonding."], "states": {"about": "All of these are r²SCAN+rVV10's, unless a key names another method. An atom's number is its place in the cell, and a bonded neighbour is any atom within about 1.3 times the sum of the covalent radii, which at a saddle can be a mere contact. Energies count from the surface before the step, with any arriving gas far away. An imaginary wavenumber is from DFT's curvature along a direction that the optimiser's model gave, so its size is roughly a lower limit. Stiff vibrations are the harmonic ones above 1300 cm⁻¹, of the atoms around the reacting bonds alone. A slab's gap and edges are those of the whole thin slab at its k-points, surface states and underside included, so they aren't the material's own. Where a molecule has no bound empty level, its LUMO is a state of its box. The dipole is the whole cell's, and is positive where its positive end is on top. Bader's charges are from VASP's smooth valence density, in basins that critic2 found, and in tests lay up to 0.23 e from those of our DFT code (about 6% of Si's, and 10% of H's). ", "in_order": [{"state": "the surface before the step", "is": "a minimum", "lengths_Å": {"Hf81–O85": 1.94}, "stiff_vibrations_per_cm": [3673], "bonded_neighbours_Å": {"Hf81": "F111 1.90, F112 1.95, O78 1.93, O85 1.94, O57 2.34", "O85": "Si61 1.60, Hf81 1.94"}, "bader_charges_e": {"Hf81": 2.7, "O85": -1.45}, "gap_eV": {"r²SCAN+rVV10": 6.49, "HSE06-D3(BJ)": 7.62}, "band_edges_from_the_vacuum_eV": {"r²SCAN+rVV10": {"highest_filled": -8.31, "lowest_empty": -1.82}, "HSE06-D3(BJ)": {"highest_filled": -9.23, "lowest_empty": -1.62}}, "dipole_e_Å": -0.37, "angles_deg": {"Hf81–O85–Si61": 154}}, {"state": "the first arriving gas", "is": "a molecule of HF", "lengths_Å": {"F114–H115": 0.92}, "stiff_vibrations_per_cm": [4055], "bonded_neighbours_Å": {"F114": "H115 0.92", "H115": "F114 0.92"}, "bader_charges_e": {"F114": -0.77, "H115": 0.77}, "homo_lumo_gap_eV": {"r²SCAN+rVV10": 9.72, "HSE06-D3(BJ)": 10.73}}, {"state": "the second arriving gas", "is": "a molecule of H₂O", "lengths_Å": {"O116–H117": 0.96}, "stiff_vibrations_per_cm": [1629, 3778, 3882], "bonded_neighbours_Å": {"O116": "H117 0.96, H118 0.96", "H117": "O116 0.96"}, "bader_charges_e": {"O116": -1.25, "H117": 0.62}, "homo_lumo_gap_eV": {"r²SCAN+rVV10": 7.19, "HSE06-D3(BJ)": 7.95}}, {"state": "the path's start", "is": "a minimum", "energy_eV": -1.71, "lengths_Å": {"Hf81–F114": 2.13, "O116–H115": 1.19, "O85–H117": 2.55, "F114–H115": 1.14, "O116–H117": 0.99, "Hf81–O85": 1.99}, "stiff_vibrations_per_cm": [1424, 1573, 1691, 3340, 3702, 3758], "bonded_neighbours_Å": {"Hf81": "F111 1.91, F112 1.99, F114 2.13, O78 1.97, O85 1.99, O57 2.39", "O85": "Si61 1.59, Hf81 1.99", "F114": "H115 1.14, Hf81 2.13", "H115": "F114 1.14, O116 1.19", "O116": "H118 0.97, H117 0.99, H115 1.19", "H117": "O116 0.99"}, "bader_charges_e": {"Hf81": 2.75, "O85": -1.49, "F114": -0.77, "H115": 0.73, "O116": -1.31, "H117": 0.71, "sum over the atoms from the gas": 0.04}, "gap_eV": {"r²SCAN+rVV10": 6.54, "HSE06-D3(BJ)": 7.64}, "dipole_e_Å": -0.23}, {"state": "saddle 1", "is": "a saddle", "energy_eV": -1.54, "lengths_Å": {"Hf81–F114": 2.06, "O116–H115": 1.04, "O85–H117": 1.5, "F114–H115": 1.41, "O116–H117": 1.05, "Hf81–O85": 2.08}, "angles_deg": {"H115–F114–Hf81": 121, "O85–Hf81–F114": 83, "F114–H115–O116": 146, "H117–O116–H115": 96, "O116–H117–O85": 165, "Hf81–O85–H117": 107}, "stiff_vibrations_per_cm": [1405, 1709, 2353, 2709, 3615, 3713], "bonded_neighbours_Å": {"Hf81": "F111 1.91, F112 1.98, F114 2.06, O78 1.98, O85 2.08, O57 2.37", "O85": "Si61 1.62, Hf81 2.08", "F114": "Hf81 2.06", "H115": "O116 1.04", "O116": "H118 0.97, H115 1.04, H117 1.05", "H117": "O116 1.05"}, "bader_charges_e": {"Hf81": 2.76, "O85": -1.49, "F114": -0.76, "H115": 0.73, "O116": -1.33, "H117": 0.69}, "gap_eV": {"r²SCAN+rVV10": 6.48, "HSE06-D3(BJ)": 7.55}, "dipole_e_Å": -0.11}, {"state": "intermediate 1", "is": "a minimum", "energy_eV": -1.61, "lengths_Å": {"Hf81–F114": 1.97, "O116–H115": 0.97, "O85–H117": 1.06, "F114–H115": 1.98, "O116–H117": 1.45, "Hf81–O85": 2.2}}, {"state": "intermediate 2", "is": "a minimum", "energy_eV": -1.75, "lengths_Å": {"Hf81–F114": 1.97, "O116–H115": 0.97, "O85–H117": 1.09, "F114–H115": 1.94, "O116–H117": 1.4, "Hf81–O85": 2.19}, "stiff_vibrations_per_cm": [1560, 1606, 1857, 3516, 3668, 3717], "bonded_neighbours_Å": {"Hf81": "F111 1.91, F114 1.97, F112 1.97, O78 2.00, O85 2.19, O57 2.33", "O85": "H117 1.09, Si61 1.65, Hf81 2.19", "F114": "Hf81 1.97", "H115": "O116 0.97", "O116": "H115 0.97, H118 0.98", "H117": "O85 1.09"}, "bader_charges_e": {"Hf81": 2.76, "O85": -1.48, "F114": -0.74, "H115": 0.71, "O116": -1.34, "H117": 0.67}, "gap_eV": {"r²SCAN+rVV10": 6.54, "HSE06-D3(BJ)": 7.66}, "dipole_e_Å": -0.35}, {"state": "saddle 2", "is": "a saddle", "energy_eV": -1.19, "lengths_Å": {"Hf81–F114": 1.91, "O116–H115": 0.96, "O85–H117": 0.99, "F114–H115": 2.42, "O116–H117": 1.74, "Hf81–O85": 3.05}, "angles_deg": {"H115–F114–Hf81": 160, "O85–Hf81–F114": 58, "F114–H115–O116": 101, "H117–O116–H115": 103, "O116–H117–O85": 160, "Hf81–O85–H117": 88}, "stiff_vibrations_per_cm": [1614, 3255, 3508, 3662, 3832], "bonded_neighbours_Å": {"Hf81": "F114 1.91, F111 1.92, F112 1.95, O78 1.98, O98 2.46, O57 2.49", "O85": "H117 0.99, Si61 1.62", "F114": "Hf81 1.91", "H115": "O116 0.96", "O116": "H115 0.96, H118 0.97", "H117": "O85 0.99"}, "bader_charges_e": {"Hf81": 2.74, "O85": -1.5, "F114": -0.7, "H115": 0.67, "O116": -1.33, "H117": 0.7}, "gap_eV": {"r²SCAN+rVV10": 6.4, "HSE06-D3(BJ)": 7.52}, "dipole_e_Å": -0.12, "other_bonds_since_the_reactants": "Hf81–O98 formed"}, {"state": "the path's end", "is": "a minimum", "energy_eV": -1.2, "lengths_Å": {"Hf81–F114": 1.91, "O116–H115": 0.96, "O85–H117": 0.99, "F114–H115": 2.45, "O116–H117": 1.73, "Hf81–O85": 3.13}, "stiff_vibrations_per_cm": [1614, 3175, 3275, 3657, 3831], "bonded_neighbours_Å": {"Hf81": "F114 1.91, F111 1.92, F112 1.96, O78 1.97, O98 2.43, O57 2.49", "O85": "H117 0.99, Si61 1.62", "F114": "Hf81 1.91", "H115": "O116 0.96", "O116": "H115 0.96, H118 0.97", "H117": "O85 0.99"}, "bader_charges_e": {"Hf81": 2.73, "O85": -1.5, "F114": -0.7, "H115": 0.66, "O116": -1.32, "H117": 0.71}, "gap_eV": {"r²SCAN+rVV10": 6.37, "HSE06-D3(BJ)": 7.51}, "dipole_e_Å": -0.09, "other_bonds_since_the_reactants": "Hf81–O98 formed"}, {"state": "the surface after the step", "is": "a minimum", "lengths_Å": {"Hf81–F114": 1.93, "O85–H117": 0.97, "Hf81–O85": 3.15}, "stiff_vibrations_per_cm": [3435, 3677], "bonded_neighbours_Å": {"Hf81": "F111 1.92, F114 1.93, F112 1.95, O78 1.96, O98 2.39, O57 2.56", "O85": "H117 0.97, Si61 1.62", "F114": "Hf81 1.93", "H117": "O85 0.97"}, "bader_charges_e": {"Hf81": 2.73, "O85": -1.49, "F114": -0.7, "H117": 0.7}, "gap_eV": {"r²SCAN+rVV10": 6.27, "HSE06-D3(BJ)": 7.55}, "band_edges_from_the_vacuum_eV": {"r²SCAN+rVV10": {"highest_filled": -8.26, "lowest_empty": -1.99}, "HSE06-D3(BJ)": {"highest_filled": -9.19, "lowest_empty": -1.64}}, "dipole_e_Å": -0.27, "other_bonds_since_the_reactants": "Hf81–O98 formed"}, {"state": "the leaving gas", "is": "a molecule of H₂O", "lengths_Å": {"O116–H115": 0.96}, "stiff_vibrations_per_cm": [1635, 3781, 3883], "bonded_neighbours_Å": {"H115": "O116 0.96", "O116": "H118 0.96, H115 0.96"}, "bader_charges_e": {"H115": 0.61, "O116": -1.22}, "homo_lumo_gap_eV": {"r²SCAN+rVV10": 7.2, "HSE06-D3(BJ)": 7.96}}]}, "structures": {"about": "Positions in Å of the reacting groups and the atoms that hold them, with the vacuum along +z. The minima and saddles are r²SCAN+rVV10's. The slab is periodic in its plane, so two bonded atoms may be printed a cell apart.", "the path's start": "O57 5.33 11.23 11.63; Si61 7.39 14.14 11.88; O78 3.51 13.15 12.47; Hf81 4.89 12.42 13.66; O85 6.41 13.50 12.95; O98 1.35 11.17 13.84; F111 4.21 13.38 15.16; F112 4.09 10.63 14.02; F114 6.40 11.55 14.89; H115 7.49 11.88 14.81; O116 8.62 12.19 14.60; H117 8.65 12.54 13.68; H118 8.96 12.91 15.16", "saddle 1": "O57 5.38 11.12 11.71; Si61 7.49 14.05 11.80; O78 3.71 13.12 12.42; Hf81 5.00 12.33 13.71; O85 6.70 13.28 12.98; O98 1.29 11.10 13.84; F111 4.34 13.46 15.10; F112 4.00 10.66 14.09; F114 6.35 11.44 14.99; H115 7.71 11.79 14.95; O116 8.49 12.19 14.38; H117 7.87 12.70 13.71; H118 9.10 12.83 14.80", "saddle 2": "O57 5.23 11.08 11.87; Si61 7.48 14.11 11.80; O78 3.53 13.08 12.46; Hf81 4.06 11.86 13.92; O85 6.45 13.39 12.82; O98 1.68 11.27 13.62; F111 3.10 12.83 15.28; F112 3.85 9.96 14.32; F114 5.71 11.96 14.87; H115 7.93 12.69 15.51; O116 8.01 13.51 15.01; H117 6.88 13.29 13.71; H118 8.95 13.66 14.85", "the path's end": "O57 5.27 11.07 11.94; Si61 7.50 14.08 11.79; O78 3.51 13.03 12.48; Hf81 3.99 11.80 13.94; O85 6.48 13.30 12.78; O98 1.65 11.23 13.61; F111 3.05 12.79 15.30; F112 3.79 9.91 14.38; F114 5.66 11.95 14.86; H115 7.89 12.69 15.54; O116 7.98 13.48 15.00; H117 6.89 13.21 13.68; H118 8.92 13.63 14.84"}, "notes_on_the_results": {"doubts": ["Off the path, the search met a minimum at -1.89 eV in r²SCAN+rVV10, in which bonds have already changed (F114–H115 parted). So there may be an easier way, and no value counts from it.", "At saddle 2 none of the step's own bonds is clearly forming or breaking: each is either well beyond a bond's length or little changed by the unstable mode, in which H113 moves most. So it's either a very loose saddle or that of another motion on the way, such as a group's turning. Values that rest on it are this path's, and a better path may lie lower."]}, "run_times": ["r²SCAN+rVV10 relaxation in VASP, with the learned potential PET-MAD choosing the steps (111 atoms): 1,388 s on 16 vCPUs (AMD EPYC).", "r²SCAN+rVV10 single point in VASP, after a rough start in RPBE, 22 runs (111 to 118 atoms): 242 to 441 s each on 32 vCPUs (AMD EPYC, Intel Xeon).", "search for the lowest product with the learned potential PET-MAD and D3(BJ), 5 runs (113 to 118 atoms): 366 to 612 s each on 16 vCPUs (AMD EPYC, Intel Xeon).", "r²SCAN+rVV10 relaxation in VASP, with the learned potential PET-MAD choosing the steps, 15 runs (111 to 118 atoms): 326 to 1,585 s each on 32 vCPUs (AMD EPYC, Intel Xeon).", "r²SCAN+rVV10 relaxation of a molecule in VASP, with the learned potential PET-MAD choosing the steps, 3 runs (2 to 3 atoms): 79 to 112 s each on 8 vCPUs (AMD EPYC).", "r²SCAN+rVV10 single point of a molecule in VASP, after a rough start in RPBE, 3 runs (2 to 3 atoms): 83 to 94 s each on 8 vCPUs (AMD EPYC).", "relaxations with the learned potential PET-MAD and D3(BJ) (113 atoms): 554 s on 8 vCPUs (AMD EPYC).", "search for the step's paths with the learned potential PET-MAD and D3(BJ) (118 atoms): 6,690 s on 16 vCPUs (AMD EPYC).", "starts for a second search with the learned potential PET-MAD and D3(BJ) (118 atoms): 574 s on 8 vCPUs (AMD EPYC).", "searches for saddles and their ends with a learned potential, and not DFT (118 atoms): 73 s on one shared H100.", "single points on a second search's paths with the learned potential PET-MAD and D3(BJ) (118 atoms): 365 s on 4 vCPUs (AMD EPYC).", "r²SCAN+rVV10 search for saddles and their ends in VASP, with the learned potential PET-MAD choosing the steps (118 atoms): 7,022 s on 32 vCPUs (AMD EPYC).", "first guesses at the step's saddles with the learned potential PET-MAD and D3(BJ) (115 atoms): 303 s on 16 vCPUs (Intel Xeon).", "relaxations with a learned potential, and not DFT (115 atoms): 67 s on one shared H100.", "checks of the proposed structures with the learned potential PET-MAD and D3(BJ) (115 atoms): 29 s on 8 vCPUs (AMD EPYC).", "rev-vdW-DF2 single point in VASP, after a rough start in RPBE, 9 runs (113 to 118 atoms): 161 to 336 s each on 16 vCPUs (AMD EPYC, Intel Xeon).", "RPBE single point in VASP, after a rough start in RPBE, 9 runs (113 to 118 atoms): 127 to 277 s each on 16 vCPUs (AMD EPYC, Intel Xeon).", "HSE06-D3(BJ) single point in VASP, after a rough start in RPBE, 9 runs (113 to 118 atoms): 371 to 837 s each on 32 vCPUs (AMD EPYC, Intel Xeon).", "rev-vdW-DF2 single point of a molecule in VASP, after a rough start in RPBE, 3 runs (2 to 3 atoms): 34 to 38 s each on 8 vCPUs (AMD EPYC, Intel Xeon).", "RPBE single point of a molecule in VASP, after a rough start in RPBE, 3 runs (2 to 3 atoms): 15 to 20 s each on 8 vCPUs (AMD EPYC, Intel Xeon).", "HSE06-D3(BJ) single point of a molecule in VASP, after a rough start in RPBE, 3 runs (2 to 3 atoms): 21 to 30 s each on 8 vCPUs (AMD EPYC, Intel Xeon).", "r²SCAN+rVV10 force constants by finite differences in VASP, 8 runs (113 to 118 atoms): 4,098 to 7,399 s each on 32 vCPUs (AMD EPYC).", "r²SCAN+rVV10 force constants by finite differences in VASP, 3 runs (2 to 3 atoms): 263 to 425 s each on 8 vCPUs (AMD EPYC, Intel Xeon).", "search for adsorbed complexes with the learned potential PET-MAD and D3(BJ), 2 runs (118 atoms): 698 to 821 s each on 16 vCPUs (AMD EPYC)."]}